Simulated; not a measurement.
{"formula": "Tl2Hg3Se4", "space_group": "C2/c", "property": "an insulator's optical gap, which is its quasiparticle gap less the exciton's binding", "method": {"name": "G₀W₀ with the Wannier–Mott model, starting from the crystal as relaxed in r²SCAN+rVV10", "program": "dft", "as_run": ["Optical gap by G₀W₀, with the Wannier–Mott model in place of the Bethe–Salpeter equation, in the DFT code, from r²SCAN's states on its structure from r²SCAN+rVV10. Spin–orbit coupling, phonons and the ions' screening are left out."], "by_quantity": ["optical gap: G₀W₀ and the Wannier–Mott model, for the lowest exciton, which may be dark or indirect; estimated for the indirect exciton, with the direct one at 1.98 eV, and with the binding by the Wannier–Mott model"], "in_general": "The lowest singlet exciton's binding energy is taken off G₀W₀'s gap from r²SCAN, which copper can make 1 eV too low. Spin–orbit coupling, phonons and the ions' screening are left out. The result missed 45 measured optical gaps above 3 eV by 0.4 eV on average, against HSE06's 0.8. It was 0.3 eV too high in d⁰ and f⁰ oxides under 5 eV, probably partly because our basis is incomplete, and averaged 0.3 too low above 5 eV. The DFT code calculates the quasiparticle levels and solves the equation. Our own scripts extrapolate both in k-points and basis, subtract the binding from the gap, and use the Wannier–Mott formula for an exciton that is too wide.", "caveats": ["No parameter was fitted to measurement, but r²SCAN is G₀W₀'s usual start here because it came nearest to measured gaps in tests, which may have included this crystal."]}, "notes": ["Optical gap by G₀W₀, with the Wannier–Mott model in place of the Bethe–Salpeter equation, in the DFT code, from r²SCAN's states on its structure from r²SCAN+rVV10. Spin–orbit coupling, phonons and the ions' screening are left out."], "values": {"optical_gap_by_G₀W₀_and_the_Wannier–Mott_model_in_eV": "1.9 (estimated for the indirect exciton, with the direct one at 1.98 eV, and with the binding by the Wannier–Mott model)", "energy_of_the_lowest_direct_exciton_by_G₀W₀_and_the_Wannier–Mott_model_in_eV": 1.98, "excess_of_the_least_direct_gap_over_the_band_gap_by_G₀W₀_before_the_exciton_in_eV": 0.08, "binding_energy_of_the_exciton_that_the_optical_gap_counts_in_eV": "0.02 (by the Wannier–Mott model)", "band_gap_by_G₀W₀_before_the_exciton_in_eV": 1.92, "is_found_to_have_a_dark_or_weak_lowest_exciton_with_no_bright_line_within_0.4_eV_(counted_as_no_if_its_brightness_isn't_calculated)": false}, "structure": {"cell": {"a": 12.01, "b": 6.972, "c": 13.282, "beta": 116.2}, "sites": [["Tl", "8f", 0.1661, 0.0861, 0.0472], ["Hg", "4e", 0, 0.1349, 0.25], ["Hg", "8f", 0.0572, 0.3802, 0.6528], ["Se", "8f", 0.0987, 0.3597, 0.4325], ["Se", "8f", 0.1839, 0.1026, 0.7624]], "relaxed_in": "r²SCAN+rVV10", "starting_structure": "a measured one from the Crystallography Open Database"}, "notes_on_the_results": {"notes": ["Band gap by G₀W₀: 1.92 eV, indirect, from a point near k = (0.81, 0.38, −0.26) to Γ. The least direct gap is 2.00 eV, at Γ. Here k is in the reciprocal axes of the conventional cell.", "The bands' curvature at r²SCAN's least direct gap suggests an exciton with a radius of 34 Å, too wide for the equation's k-meshes, so the equation wasn't tried. The Wannier–Mott model stands in, with r²SCAN's masses and an electronic permittivity of 10.00 by perturbation theory. It gives a binding energy of 0.02 eV. The exciton's brightness isn't calculated.", "Optical gap: 1.90 eV, with a numerical error of about 0.06 eV. That is an estimate of the indirect exciton's energy. Only the direct exciton is calculated, which lies at 1.98 eV, and the indirect one is taken to be bound as strongly. Light makes an indirect exciton only with a phonon, so absorption begins weakly.", "Spin–orbit coupling narrows r²SCAN's gap by 0.02 eV, which isn't included."], "on_the_method": {"caveats": ["The bands' curvature at r²SCAN's least direct gap suggests an exciton with a radius of 34 Å, too wide for the equation's k-meshes, so the equation wasn't tried. The Wannier–Mott model stands in, with r²SCAN's masses and an electronic permittivity of 10.00 by perturbation theory. It gives a binding energy of 0.02 eV.", "Optical gap: 1.90 eV, with a numerical error of about 0.06 eV. That is an estimate of the indirect exciton's energy."], "uncertainty_of_the_calculation": {"optical gap": "0.06 eV"}}}, "run_times": {"this_calculation": ["G₀W₀@r²SCAN quasiparticle energies with their ground state, 2 runs (18 atoms): 30 s (2×2×2 k-mesh, 1,283 bands, 100 eV screening cutoff) and 2.1 min (3 k-points, 2,567 bands, 165 eV screening cutoff) on 16 vCPUs.", "G₀W₀@r²SCAN quasiparticle energies with their ground state, 2 runs (18 atoms): 31 s (15 k-points, 1,283 bands, 100 eV screening cutoff) and 4.5 min (3 k-points, 4,916 bands, 260 eV screening cutoff) on 60 vCPUs (AMD EPYC).", "G₀W₀@r²SCAN quasiparticle energies with their ground state, 2 runs (18 atoms, 3 k-points): 36 s (1,283 bands, 100 eV screening cutoff) and 58 s (1,385 bands, 105 eV screening cutoff) on 4 vCPUs (AMD EPYC).", "r²SCAN+rVV10 single point with band energies (18 atoms, 24 k-points, bands at 6 k-points): 14 s on 4 vCPUs (AMD EPYC).", "r²SCAN single point (18 atoms, 24 k-points): 13 s on 4 vCPUs (AMD EPYC).", "r²SCAN single point (18 atoms, 81 k-points): 30 s on 16 vCPUs (Intel Xeon).", "r²SCAN single point with band energies, 3 runs (18 atoms): from 23 s (81 k-points, bands at 53 k-points) to 71 s (24 k-points, bands at 55 k-points) on 16 vCPUs, summing to 2.2 min.", "r²SCAN single point with band energies, 2 runs (18 atoms, 24 k-points): 11 s (bands at 2 k-points) and 28 s (bands at 15 k-points) on 4 vCPUs (AMD EPYC).", "r²SCAN DFPT permittivity and Born charges with their ground state (18 atoms, 96 k-points, 384-point k-mesh for the field's response in a reduced basis): 40 min on 16 vCPUs (Intel Xeon).", "r²SCAN+SOC single point with band energies (18 atoms, 24 k-points, with a search for the band edges over many further k-points): 63 s on 16 vCPUs (Intel Xeon).", "Together these used 18 vCPU-hours."]}}